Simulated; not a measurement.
{"formula": "YMn3Al4O12", "space_group": "Im-3", "property": "orbital make-up of the electronic states", "method": {"name": "r²SCAN+U (U = 1.7 eV on Mn), with Löwdin's projections of the states", "program": "our DFT code", "known_error": "In our tests on eleven compounds of Cr to Ni, VASP's U, which acts on other orbitals than our DFT code's, gave the d states 1 to 9 points more of the valence edge, in one made the lowest empty state another band's, and moved the d states' centre up by up to 0.4 eV and the anion's p down by up to 0.6 in the five where those were compared, while another choice of orbitals often changes a share by 10 to 60% of itself."}, "notes": ["Our DFT code projects the states on free atoms' orbitals, made orthogonal by Löwdin's method, and our own script averages over energy, so counts and shares are approximate.", "A shell's centre is the mean energy of the middle 80% of its filled states, over all its element's atoms, and its marks are the means around their 10% and 90% points. Its count includes its share of the bonds, so a formally empty shell has one too.", "What a shell has below the lowest energy that is counted, as in the 2s bands of N, O and F, is left out, so its count can be short.", "Energies are from the valence-band top, and states are counted down to −12 eV. A shell may have gaps between its marks, so its centre is a mean and needn't be a level. Weight in a distant band can pull a mark far out, and the centre too.", "The U lowers the filled states of the shell that it acts on and raises the empty ones, so these figures depend on its size.", "The shares of the highest filled and the lowest empty state are means over any states that are degenerate with them. Those within 0.3 eV can differ, since a flatter band nearby can outweigh that state.", "The rest of the states lies in shells that aren't named, such as most elements' outer s, or in no orbital, as between the atoms. Most metals' empty p shells aren't projected on, so their neighbours' counts and shares take in part of that weight.", "The d shell of Y is wide enough to take in part of the neighbours' states, so its weight in the filled states can be too high.", "The remaining notes are on the crystal's structure and ground state.", "In our tests on oxides, the gap in r²SCAN with a U missed measured ones by 0.5 eV on average, and was about as often too wide as too narrow.", "r²SCAN+U can choose the wrong magnetic order, or give one to a crystal that really has none."], "caution": "The crystal's structure or ground state is in some doubt; see the notes after the results.", "structure": {"cell": {"a": 7.174}, "sites": [["Y", "2a", 0, 0, 0], ["Mn", "6b", 0, 0.5, 0.5], ["Al", "8c", 0.25, 0.25, 0.25], ["O", "24g", 0, 0.181, 0.3021]], "relaxed_in": "r²SCAN+U (U = 1.7 eV on Mn)", "starting_structure": "a calculated one from the Open Quantum Materials Database"}, "values": {"filled_shells": {"Y 4d": {"electrons_per_atom": 1.1, "centre_eV": -2.88, "lower_mark_eV": -5.7, "upper_mark_eV": -0.7}, "Mn 3d": {"electrons_per_atom": 4.9, "centre_eV": -3.07, "lower_mark_eV": -5.3, "upper_mark_eV": -0.9}, "Al 3p": {"electrons_per_atom": 0.7, "centre_eV": -4.21, "lower_mark_eV": -5.9, "upper_mark_eV": -2.0}, "O 2p": {"electrons_per_atom": 5.1, "centre_eV": -2.7, "lower_mark_eV": -5.5, "upper_mark_eV": -0.6}}, "shares_within_0.3_eV_of_the_valence_band_top_percent": {"O 2p": 77, "Mn 3d": 18, "Y 4d": 1, "the rest": 3}, "shares_within_0.3_eV_of_the_conduction_band_bottom_percent": {"Mn 3d": 50, "O 2p": 42, "Y 4d": 1, "Al 3p": 1, "the rest": 6}, "shares_of_the_highest_filled_state_percent": {"O 2p": 76, "Mn 3d": 20, "the rest": 3}, "shares_of_the_lowest_empty_state_percent": {"Mn 3d": 50, "O 2p": 41, "Y 4d": 2, "Al 3p": 1, "the rest": 6}}, "ground_state": {"method": "r²SCAN+U", "program": "our DFT code", "energy_above_hull_meV_per_atom": 2, "magnetic_order": "antiferromagnetic"}, "notes_on_the_results": {"notes": ["The remaining notes are on the crystal's structure and ground state.", "The electrons with a U may settle in several states, and this is the lowest that a search found in this cell."]}, "run_times": {"this_property": ["Our DFT code, r²SCAN+U single point with density of states (40 atoms, 4×4×4 k-mesh, 8×8×8 k-mesh for the density of states, spin-polarised): 59 s on 16 vCPUs (Intel Xeon)."]}}